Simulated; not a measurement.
{"formula": "Rb10Te4S", "space_group": "I4/m", "property": "orbital make-up of the electronic states", "method": {"name": "r²SCAN+rVV10, with Löwdin's projections of the states", "program": "our DFT code", "known_error": "In our tests on 61 crystals, our DFT code and VASP agreed within 0.05 eV on a centre and 1 point on a share nine times in ten, but another choice of orbitals often changes a share by 10 to 60% of itself, and typically moves a centre by 0.1 eV, or by 0.3 for an early metal's d and 0.7 for a metal's p."}, "notes": ["Our DFT code projects the states on free atoms' orbitals, made orthogonal by Löwdin's method, and our own script averages over energy, so counts and shares are approximate.", "A shell's centre is the mean energy of the middle 80% of its filled states, over all its element's atoms, and its marks are the means around their 10% and 90% points. Its count includes its share of the bonds, so a formally empty shell has one too.", "Energies are from the valence-band top, and states are counted down to −17 eV. A shell may have gaps between its marks, so its centre is a mean and needn't be a level. Weight in a distant band can pull a mark far out, and the centre too.", "The shares of the highest filled and the lowest empty state are means over any states that are degenerate with them. Those within 0.3 eV can differ, since a flatter band nearby can outweigh that state.", "These states are calculated without spin–orbit coupling, which would split Rb 4p and Te 5p.", "The remaining notes are on the crystal's structure and ground state.", "The gap in r²SCAN+rVV10 is typically 20 to 30% too narrow, by our tests.", "With spin–orbit coupling a gap in r²SCAN+rVV10 is usually too narrow, so it needn't be nearer the real one than the gap without."], "caution": "Some of these results are doubtful; see the notes after them.", "values": {"filled_shells": {"Rb 4p": {"electrons_per_atom": 6.0, "centre_eV": -10.85, "lower_mark_eV": -11.1, "upper_mark_eV": -10.7}, "Te 5s": {"electrons_per_atom": 1.8, "centre_eV": -8.59, "lower_mark_eV": -9.2, "upper_mark_eV": -8.5}, "Te 5p": {"electrons_per_atom": 5.4, "centre_eV": -0.24, "lower_mark_eV": -0.6, "upper_mark_eV": 0.0}, "S 3p": {"electrons_per_atom": 5.4, "centre_eV": -0.28, "lower_mark_eV": -0.6, "upper_mark_eV": -0.1}}, "shares_within_0.3_eV_of_the_valence_band_top_percent": {"Te 5p": 76, "S 3p": 18, "the rest": 6}, "shares_within_0.3_eV_of_the_conduction_band_bottom_percent": {"Te 5s": 14, "Te 5p": 4, "S 3p": 1, "the rest": 82}, "shares_of_the_highest_filled_state_percent": {"Te 5p": 81, "S 3p": 15, "the rest": 4}, "shares_of_the_lowest_empty_state_percent": {"Te 5s": 15, "the rest": 85}}, "structure": {"cell": {"a": 13.142, "c": 8.329}, "sites": [["Rb", "4d", 0, 0.5, 0.25], ["Rb", "16i", 0.0954, 0.1907, 0.2369], ["Te", "8h", 0.2034, 0.3989, 0], ["S", "2a", 0, 0, 0]], "relaxed_in": "r²SCAN+rVV10", "starting_structure": "a calculated one from the Alexandria database"}, "ground_state": {"method": "r²SCAN+rVV10", "program": "our DFT code", "energy_above_hull_meV_per_atom": 15, "magnetic_order": "none"}, "notes_on_the_results": {"notes": ["The highest energy at which Rb 4p holds most of the states is −10.61 eV, and the next band begins 0.85 eV above that.", "The rest of the states lies in shells that aren't named, such as most elements' outer s, or in no orbital, as between the atoms. At the conduction-band bottom it is so large that the named shells are a poor description. Most metals' empty p shells aren't projected on, so their neighbours' counts and shares take in part of that weight."]}, "run_times": {"this_property": ["Our DFT code, r²SCAN+rVV10 single point with density of states (15 atoms, 4×4×4 k-mesh, 8×8×8 k-mesh for the density of states): 1.9 min on 16 vCPUs (Intel Xeon)."]}}